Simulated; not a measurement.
{"formula": "LaZnGe", "space_group": "I4_1md", "property": "relaxed structure and formation energy", "method": {"name": "r²SCAN", "program": "dft", "known_error": "On alloys and other crystals with few anions or none in our tests, it missed measured formation enthalpies by 0.05 eV per atom and volumes by 1.5% on average. Its competing phases and elements may have used any of our builds. Put on one zero, their energies agreed within 0.13 meV per atom in nine of ten, but about one magnetic run in fifty ended in another state."}, "notes": ["A learned potential took the relaxation's first steps, and DFT finished it. No distortion of lower symmetry was looked for, except any that an order of spins or orbitals brings, so the crystal may be unstable against one.", "The states at the Fermi level are averaged over about 0.1 eV.", "The formation energy is relative to double hcp La, hcp Zn and diamond Ge."], "caution": "Some of these results are doubtful; see the notes after them.", "values": {"formation_energy_eV_per_atom": -0.786, "energy_above_hull_meV_per_atom": 16, "cohesive_energy_eV_per_atom": 3.88, "band_gap_eV": 0.0, "states_at_fermi_level_per_eV_per_atom": 0.4, "unenhanced_sommerfeld_coefficient_mJ_per_K2_per_mol_of_atoms": 0.94, "density_g_per_cm3": 6.63, "volume_Å3_per_atom": 23.11, "magnetic_order": "antiferromagnetic", "kind_of_order_is_decided_in_this_method": true, "net_moment_μB_per_formula_unit": 0.0, "dimensions_of_bonding": 3, "is_polar": true, "nearest_neighbours_Å": {"Zn–Ge": 2.47, "La–Ge": 3.29}, "neighbours": {"La": "6 Ge (2 at 3.29 and 4 at 3.30 Å) and 6 Zn at 3.29 Å", "Zn": "3 Ge (1 at 2.47 and 2 at 2.49 Å) and 6 La at 3.29 Å", "Ge": "3 Zn (1 at 2.47 and 2 at 2.49 Å) and 6 La (2 at 3.29 and 4 at 3.30 Å)"}, "lowest_mixture_of_other_formulas": [{"formula": "La3Zn2Ge4", "space_group": "C2/m", "share_of_atoms": 0.538, "formation_energy_eV_per_atom": -0.809, "structure_is_from": "Alexandria"}, {"formula": "La2Zn5Ge", "space_group": "Cmcm", "share_of_atoms": 0.342, "formation_energy_eV_per_atom": -0.537, "structure_is_by_analogy": true}, {"formula": "La4Ge3", "space_group": "I-43d", "share_of_atoms": 0.12, "formation_energy_eV_per_atom": -0.974, "structure_is_by_analogy": true}], "energy_above_that_mixture_meV_per_atom": -50}, "structure": {"cell": {"a": 4.321, "c": 14.852}, "sites": [["La", "4a", 0, 0, 0], ["Zn", "4a", 0, 0, 0.4172], ["Ge", "4a", 0, 0, 0.5833]], "relaxed_in": "r²SCAN", "before_relaxation": {"source": "a calculated one from the Alexandria database", "space_group": "I4_1md", "cell": {"a": 4.327, "c": 14.955}, "sites": [["La", "4a", 0, 0, 0], ["Zn", "4a", 0, 0, 0.4167], ["Ge", "4a", 0, 0, 0.5831]]}}, "notes_on_the_results": {"notes": ["The hull is built from a list of measured and predicted phases of these elements, in the same method. Most of those were relaxed by a learned potential and then loosely by DFT, which in a few left the potential's cell as it was. Unlike the crystal, the competing phases and elements weren't searched for opposed orders of spins that no one atom holds, which could lower some of them.", "The crystal lies 16 meV per atom above another structure of this formula, one built by analogy with a form of PrZnGe, in space group P6_3/mmc. That structure has a formation energy of −0.802 eV per atom and 23.2 Å³ per atom, and is listed with 12 atoms in its primitive cell. On its own mesh of k-points, that structure's gap is zero in r²SCAN.", "Each spin is spread over several atoms or lies between them. The spin density's absolute value adds up to 0.26 μB per formula unit, and the moments within atomic spheres, without their signs, to 0.05. The state that counts as parallel spins has a net moment of 0.10 μB per formula unit. DFT often gives a metal weak moments that the real one lacks, so this one's may not be real.", "Another opposed order of its spins, which wasn't relaxed, may lie as low, and would have somewhat different moments and bands."]}, "run_times": {"relaxation_and_ground_state": ["The learned potential PET-MAD, first guess at the structure, which DFT may not use (6 atoms): 16 s on 4 vCPUs (AMD EPYC).", "r²SCAN single point, 10 runs (6 atoms): from 15 s (243 k-points, light settings) to 2.3 min (800 k-points, spin-polarised) on 4 vCPUs (Intel Xeon), summing to 7.4 min.", "r²SCAN single point, 2 runs (spin-polarised, light settings): 22 s (12 atoms, 128 k-points) and 53 s (24 atoms, 64 k-points) on 16 vCPUs (Intel Xeon).", "r²SCAN relaxation, 2 runs (6 atoms, spin-polarised, 5 steps): 30 s (288 k-points) and 34 s (800 k-points) on 16 vCPUs (Intel Xeon).", "r²SCAN single point, 10 runs (spin-polarised, light settings): from 11 s (6 atoms, 128 k-points) to 2.1 min (24 atoms, 50 k-points) on 4 vCPUs (Intel Xeon), summing to 9.6 min.", "r²SCAN single point, 3 runs (24 atoms, 200 k-points, spin-polarised): 2.9 to 5.2 min each on 16 vCPUs (Intel Xeon), summing to 13 min.", "r²SCAN single point with band energies (24 atoms, 200 k-points, bands at 114 k-points, spin-polarised): 12 min on 16 vCPUs (Intel Xeon).", "Together these used 8.5 vCPU-hours."]}}